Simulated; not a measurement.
{"material": "amorphous Ge₂₅In₁₄Se₃₂Te₂₉", "family": "infrared chalcogenide glasses", "design": {"base": "Se", "second": "Ge", "second_percent": 25, "third": "Te", "third_percent": 29, "fourth": "In", "fourth_percent": 14}, "nominal_atomic_percent": {"Ge": 25.0, "In": 14.0, "Se": 32.0, "Te": 29.0}, "method": "One cell of this glass, which learned potentials quenched from the melt and DFT then relaxed. One cell's values scatter about the glass's. The melts were cooled under a load, which was chosen to bring six trial glasses near their measured densities. So fast a quench leaves more disorder than a real glass has, and the composition may really crystallise or unmix. VASP then calculated the cells in r²SCAN+rVV10 at one k-point, without spin. A cell counts as relaxed if no force is over 0.15 eV/Å. A learned potential proposes how the ions follow a strain or a field, and directions in which it slides are pinned. That can leave one cell's modulus a fifth too high. The moduli are Voigt's averages, an upper bound. Neighbours are counted within 0.4 Å of the sum of their covalent radii but not across four-membered rings, and their means are over the atoms. The mean bond length averages each kind of bond's median. The formation energy is from the elements' crystals and molecules, whose runs had their own cutoff and k-meshes, with no correction. The electrons' responses are plain r²SCAN's. The spectrum is of independent electrons on a finer mesh, with the empty bands raised by HSE06's shift. Tauc's line is fitted where α is 100,000 to 400,000 per cm. The index is at 1550 nm, from that spectrum alone. The index leaves out the defects' absorption, below the Tauc gap or under 0.25 eV in r²SCAN. A nearly gapless cell's index can be a fifth from the others'.", "check_against_measurements": {"summary": "Against measurements on chalcogenide films and glasses, this method's mean error, and its root-mean-square error in a change, were: density 3% low and 4% (32 cases, and 1 with no value); Young's modulus 14% low and 20% (32 cases); index 7% high and 11% (18 cases); dielectric constant κ 4% high and 24% (8 cases, and 2 with no value); Tauc gap 22% low and 29% (27 cases). Over amorphous materials of all sorts, they were 1% high and 2% for 50 bond lengths, and 1% high and 13% for 53 coordination numbers. Between like materials the Tauc gap did no better than predicting no change. There were too few cases to judge dielectric constant κ. No formation energy or thermal conductivity was compared.", "properties": {"density": {"bar": "met", "least_change_taken_as_resolved": "10%"}, "Young's modulus": {"bar": "missed, with an error in a change of 20%, against a bar of 13% and 44% for predicting no change", "least_change_taken_as_resolved": "22%"}, "refractive index": {"bar": "missed, with an error in a change of 11%, against a bar of 3.5% and 22% for predicting no change", "least_change_taken_as_resolved": "13%"}, "mean bond length": {"bar": "missed, with an error in a change of 2.7% among films, against a bar of 2% and 22% for predicting no change", "least_change_taken_as_resolved": "4%"}, "mean coordination number": {"bar": "missed, with an error in a change of 13% (15% among films), against a bar of 10% and 69% for predicting no change", "least_change_taken_as_resolved": "17%"}}, "failed": {"Tauc gap, between like materials": "an error in a change of 29%, against a bar of 9% and 24% for predicting no change"}}, "atoms_in_the_cell": {"Ge": 25, "In": 14, "Se": 32, "Te": 29}, "density_g_per_cm3": 5.226, "youngs_modulus_gpa": 24.903, "mean_coordination": 2.94, "mean_bond_length_angstrom": 2.647, "formation_energy_ev_per_atom": -0.2, "static_dielectric_constant": 19.136, "refractive_index": 3.477, "tauc_gap_ev": 0.796, "bulk_modulus_gpa": 19.322, "shear_modulus_gpa": 9.689, "electronic_dielectric_constant": 10.394, "hse06_gap_between_levels_at_gamma_ev": 0.866, "failures": [], "structure_from_the_learned_potential": {"cubic_cell_side_angstrom": 14.426, "positions_angstrom": {"Ge": [[10.196, 6.397, 12.066], [6.296, 5.991, 3.132], [1.896, 1.208, 2.044], [9.352, 13.602, 4.637], [8.018, 2.601, 12.657], [5.786, 0.218, 6.129], [7.918, 6.826, 11.001], [7.818, 1.06, 1.829], [7.561, 10.205, 11.786], [9.948, 10.086, 3.603], [1.559, 9.052, 4.99], [12.424, 12.534, 6.465], [14.22, 10.978, 12.385], [1.563, 12.796, 4.306], [1.227, 2.411, 12.904], [13.981, 0.204, 9.724], [1.322, 10.293, 1.471], [11.681, 4.097, 5.856], [1.339, 4.232, 9.227], [5.303, 5.466, 7.574], [4.624, 3.177, 10.904], [5.697, 6.142, 13.699], [2.308, 7.602, 8.223], [8.241, 3.617, 8.656], [14.397, 1.995, 6.073]], "In": [[2.284, 5.227, 0.898], [10.757, 1.188, 7.974], [3.935, 11.052, 7.365], [11.1, 10.02, 11.805], [9.739, 6.33, 3.605], [5.012, 0.848, 14.052], [13.425, 3.945, 2.623], [8.557, 12.305, 0.253], [3.113, 4.824, 4.723], [6.332, 12.638, 9.221], [13.582, 7.267, 10.338], [7.788, 11.732, 6.197], [12.421, 3.893, 11.775], [12.888, 7.586, 4.81]], "Se": [[3.237, 7.539, 6.002], [13.978, 9.612, 6.032], [10.868, 6.453, 6.108], [10.917, 3.886, 3.444], [11.448, 0.202, 5.397], [8.08, 5.852, 1.605], [1.006, 8.281, 2.801], [6.823, 4.84, 11.858], [13.409, 9.861, 10.333], [6.842, 12.43, 11.708], [0.08, 12.054, 2.581], [0.139, 9.3, 14.068], [3.023, 3.24, 2.438], [6.357, 10.237, 7.981], [0.18, 6.633, 7.986], [11.559, 7.91, 13.211], [9.189, 9.736, 10.112], [3.218, 14.298, 3.526], [5.929, 1.137, 11.633], [3.091, 10.889, 4.775], [8.309, 9.854, 13.994], [9.483, 2.443, 10.265], [13.336, 2.268, 8.402], [6.428, 13.548, 1.261], [9.368, 3.029, 6.627], [2.407, 0.373, 14.25], [7.907, 14.018, 7.651], [2.297, 9.819, 8.983], [3.717, 4.804, 13.231], [11.354, 8.323, 2.697], [5.848, 12.596, 4.764], [8.138, 1.266, 4.128]], "Te": [[5.96, 4.076, 4.812], [13.775, 1.182, 2.287], [7.262, 7.711, 4.889], [0.46, 5.299, 11.811], [10.376, 4.366, 13.691], [3.442, 10.432, 12.567], [3.776, 10.99, 0.78], [0.131, 5.284, 4.828], [7.926, 6.265, 8.403], [11.629, 13.187, 9.086], [6.387, 2.961, 0.822], [2.286, 1.788, 10.536], [14.014, 5.76, 0.657], [2.49, 2.908, 6.776], [3.569, 5.94, 9.799], [5.77, 8.332, 11.416], [10.283, 1.144, 0.877], [3.951, 13.686, 8.256], [9.408, 14.354, 12.978], [10.526, 12.38, 2.404], [13.21, 1.213, 12.209], [1.771, 12.423, 11.552], [0.612, 13.684, 6.595], [10.095, 10.132, 6.198], [11.314, 5.679, 9.747], [12.112, 12.302, 13.004], [3.947, 6.985, 2.532], [7.452, 9.685, 2.992], [5.745, 2.868, 8.32]]}}, "structure_relaxed_by_dft": {"cubic_cell_side_angstrom": 14.528, "positions_angstrom": {"Ge": [[10.065, 6.62, 12.551], [6.398, 5.954, 3.257], [1.968, 1.211, 2.002], [9.321, 13.623, 4.667], [8.235, 2.808, 12.695], [5.807, 0.142, 6.149], [8.175, 7.059, 10.727], [7.841, 1.074, 1.82], [7.618, 10.193, 11.855], [9.961, 10.14, 3.514], [1.559, 9.148, 5.026], [12.428, 12.572, 6.571], [14.35, 11.113, 12.531], [1.589, 12.853, 4.29], [1.226, 2.51, 13.007], [14.072, 0.235, 9.813], [1.404, 10.333, 1.523], [11.777, 4.156, 6.015], [1.228, 4.396, 9.277], [5.102, 5.257, 7.426], [4.738, 3.194, 10.977], [5.992, 6.2, 13.56], [2.085, 7.707, 8.312], [8.243, 3.701, 8.592], [14.523, 1.903, 6.077]], "In": [[2.455, 5.312, 0.805], [10.85, 1.22, 8.004], [3.84, 11.084, 7.513], [11.158, 10.171, 12.151], [9.889, 6.355, 3.698], [5.088, 0.828, 14.024], [13.649, 4.041, 2.789], [8.602, 12.44, 0.19], [3.103, 4.661, 4.66], [6.29, 12.762, 9.353], [13.382, 7.45, 10.763], [7.705, 11.721, 6.301], [12.457, 4.006, 11.881], [13.008, 7.637, 4.919]], "Se": [[3.085, 7.601, 6.112], [14.062, 9.772, 6.009], [10.942, 6.528, 6.2], [11.123, 3.905, 3.571], [11.463, 0.106, 5.462], [8.229, 5.683, 1.778], [1.064, 8.305, 2.847], [7.074, 4.893, 11.677], [13.442, 10.081, 10.506], [6.925, 12.435, 11.825], [0.1, 12.078, 2.587], [0.296, 9.386, 14.18], [3.145, 3.226, 2.317], [6.289, 10.321, 8.13], [14.399, 6.91, 8.282], [11.987, 7.937, 13.267], [9.36, 9.821, 10.265], [3.239, 14.36, 3.501], [5.996, 1.088, 11.62], [3.124, 10.983, 4.847], [8.657, 9.94, 14.004], [9.492, 2.475, 10.2], [13.378, 2.242, 8.433], [6.452, 13.653, 1.208], [9.413, 3.021, 6.607], [2.456, 0.394, 14.301], [7.913, 14.037, 7.703], [2.18, 9.911, 9.119], [3.923, 4.861, 13.25], [11.472, 8.35, 2.759], [5.931, 12.652, 4.712], [8.211, 1.263, 4.119]], "Te": [[5.933, 3.928, 4.758], [13.984, 1.249, 2.461], [7.355, 7.774, 4.95], [0.466, 5.361, 11.815], [10.524, 4.394, 13.951], [3.56, 10.638, 12.768], [3.837, 11.139, 0.913], [0.171, 5.312, 5.095], [7.636, 6.237, 8.014], [11.695, 13.324, 9.19], [6.454, 2.978, 0.687], [2.254, 1.984, 10.573], [14.237, 5.743, 0.708], [2.577, 2.64, 6.623], [3.501, 6.028, 9.746], [5.793, 8.354, 11.45], [10.325, 1.06, 0.949], [3.911, 13.769, 8.278], [9.507, 14.514, 13.07], [10.536, 12.495, 2.381], [13.279, 1.303, 12.275], [1.83, 12.558, 11.73], [0.565, 13.683, 6.566], [10.068, 10.215, 6.126], [11.136, 5.815, 10.038], [12.291, 12.478, 13.252], [4.079, 6.987, 2.574], [7.503, 9.58, 2.842], [5.787, 2.788, 8.374]]}}, "run_times": ["melt and quench on a learned NEP in LAMMPS, and an anneal on PET-MAD-S 1.6, 6 runs (100 atoms): 721 to 1,173 s each on 4 vCPUs (AMD EPYC, Intel Xeon).", "r²SCAN+rVV10 relaxation in VASP, 6 runs (100 atoms): 494 to 1,760 s each on 16 vCPUs (AMD EPYC, Intel Xeon).", "r²SCAN response to a field in VASP, 4 runs (100 atoms): 1,304 to 3,728 s each on 16 vCPUs (AMD EPYC, Intel Xeon).", "r²SCAN+rVV10 force constants in VASP, 3 runs (100 atoms): 373 to 969 s each on 16 vCPUs (AMD EPYC, Intel Xeon).", "r²SCAN+rVV10 elastic constants in VASP, 6 runs (100 atoms): 627 to 1,784 s each on 16 vCPUs (AMD EPYC, Intel Xeon).", "HSE06 levels in VASP, 4 runs (100 atoms): 212 to 301 s each on 16 vCPUs (AMD EPYC).", "r²SCAN optical spectrum in VASP, 4 runs (100 atoms): 442 to 633 s each on 16 vCPUs (AMD EPYC, Intel Xeon).", "r²SCAN+rVV10 force constants in VASP, with no result: 342 s on 16 vCPUs (AMD EPYC)."]}